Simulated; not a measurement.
{"formula": "Ba", "space_group": "Im-3m", "property": "sound speeds, the Debye temperature, and rough estimates of the thermal conductivity", "method": {"name": "Christoffel's equation for sound, starting from the crystal as relaxed in revTPSS", "program": "VASP 6.6.1", "run_in": "revTPSS", "by_quantity": ["Debye temperature, longitudinal speed of sound, transverse speed of sound: revTPSS, from the elastic constants"], "in_general": "The elastic constants, from strained cells in the ground state's own method, give the speeds and the Debye temperature. Cahill's model gives the conductivity of a glass, and Slack's formula a rough one for the crystal, with no scattering calculated and the anharmonicity guessed from Poisson's ratio. In our test on 51 measured crystals, with r²SCAN's elastic constants, Slack's was typically off by a factor of 2.6, either way. The ground state's own program gives the stresses. Our own scripts fit the elastic constants to them, and apply the published formulas."}, "structure": {"cell": {"a": 4.977}, "sites": [["Ba", "2a", 0, 0, 0]], "relaxed_in": "revTPSS", "starting_structure": "a measured one from the Crystallography Open Database"}, "values": {"longitudinal_sound_speed_of_a_polycrystal_in_km/s": 2.12, "shear_sound_speed_of_a_polycrystal_in_km/s": 1.27, "Debye_mean_of_the_sound_speeds_in_km/s": 1.34, "highest_sound_speed_in_any_direction_in_km/s": 2.48, "lowest_sound_speed_in_any_direction_in_km/s": 0.82, "acoustic_impedance_of_a_polycrystal_in_MRayl": 7.8, "Debye_temperature_from_the_elastic_constants_in_K": 101, "least_lattice_thermal_conductivity_at_300_K_by_Cahill's_model_in_W/(m_K)": 0.16, "lattice_thermal_conductivity_at_300_K_by_Slack's_formula_in_W/(m_K)": null}, "notes_on_the_results": {"notes": ["Sound, from the elastic constants by VASP's revTPSS: in a polycrystal 2.12 km/s lengthwise and 1.27 in shear, from a bulk modulus of 8.6 GPa, a shear modulus of 6.0 GPa and a density of 3.70 g/cm³. Its acoustic impedance is 7.8 MRayl.", "The three waves' speeds in km/s are 1.79, 1.69 and 1.69 along a. Over all directions they range from 0.82 to 2.48.", "Debye temperature: 101 K, from a mean speed of 1.34 km/s, which is over the single crystal's directions and weights the slowest waves most.", "Cahill's model gives 0.16 W/(m K) at 300 K for the conductivity that its lattice would have as a glass, which is roughly the least that it could have.", "In revTPSS it is a metal, whose electrons carry and scatter heat, so Slack's estimate is left out."]}, "run_times": {"this_calculation": ["The learned potential PET-OMat, finite-difference Hessian to precondition DFT's relaxation, 2 runs (1 atom): 1 s each on 4 vCPUs (AMD EPYC).", "VASP, revTPSS relaxation in a fixed cell for the elastic constants, 2 runs (1 atom, 19×19×19 k-mesh, 1 step): 1.9 to 2.5 min each on 16 vCPUs.", "Together these used 72 vCPU-minutes."]}}